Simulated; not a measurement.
{"formula": "Co3Cr3Sb2O16", "space_group": "P1", "property": "electric field gradients and quadrupole couplings", "method": {"name": "r²SCAN+U (U = 2.3 eV on Co and 1 eV on Cr)", "program": "dft", "known_error": "In our tests on 74 crystals, none a known magnet or with a U, 83 quadrupole couplings lay typically 10% from the measured ones, but small ones can be far off, and in four salts with nearly degenerate d orbitals Fe's Mössbauer splittings were mostly 1.6 to 3 times too large."}, "notes": ["The gradients are for atoms at rest. Vzz is the tensor's principal value of largest size. A coupling is the size of eQVzz/h, for the isotope's tabulated quadrupole moment Q (Stone, IAEA, INDC(NDS)-0833, 2021). A site's number counts its element's sites in the structure's order.", "Spin–orbit coupling is left out, which can move the gradients at and beside Sb. In our tests it moved some heavy elements' by next to nothing, and Bi's in Bi₂Se₃ by over half.", "The gradients are those of the magnetic state, whose order, uneven filling of the orbitals or slight distortion can give a site a gradient or an asymmetry that the structure's symmetry forbids. Where it makes a site's atoms differ, the largest is given. An NQR line leaves out the hyperfine field of that order, which would split it.", "The remaining notes are on the crystal's structure and ground state.", "In our tests on oxides, the gap in r²SCAN with a U missed measured ones by 0.5 eV on average, and was about as often too wide as too narrow.", "r²SCAN+U can choose the wrong magnetic order, or give one to a crystal that really has none."], "caution": "Some of these results are doubtful; see the notes after them.", "structure": {"cell": {"a": 5.689, "b": 5.705, "c": 9.13, "alpha": 88.79, "beta": 88.94, "gamma": 60.29}, "sites": [["Co", "1a", 0, 0, 0], ["Co", "1a", 0.0047, 0.5064, -0.0016], ["Co", "1a", 0.8257, 0.3345, 0.4947], ["Cr", "1a", 0.33, 0.831, 0.4883], ["Cr", "1a", 0.3397, 0.3334, 0.5098], ["Cr", "1a", 0.5018, -0.0024, 0.992], ["Sb", "1a", 0.5234, 0.4953, 0.7756], ["Sb", "1a", 0.8434, 0.8192, 0.2722], ["O", "1a", 0.0054, -0.007, 0.3892], ["O", "1a", 0.0098, 0.4858, 0.3833], ["O", "1a", 0.1387, 0.6844, 0.1183], ["O", "1a", 0.1604, 0.1644, 0.0951], ["O", "1a", 0.1636, 0.1686, 0.5883], ["O", "1a", 0.2131, 0.6452, 0.6272], ["O", "1a", 0.3483, 0.3283, 0.8931], ["O", "1a", 0.3431, 0.8382, 0.8877], ["O", "1a", 0.4962, 0.4918, 0.3898], ["O", "1a", 0.5063, 0.9904, 0.3894], ["O", "1a", 0.653, 0.6467, 0.6141], ["O", "1a", 0.6536, 0.1985, 0.626], ["O", "1a", 0.6865, 0.6885, 0.1177], ["O", "1a", 0.6947, 0.1285, 0.1199], ["O", "1a", 0.8527, 0.836, 0.8943], ["O", "1a", 0.8593, 0.329, 0.8833]], "relaxed_in": "r²SCAN+U (U = 2.3 eV on Co and 1 eV on Cr)", "starting_structure": "a calculated one from the Materials Project"}, "values": {"sites": {"Co1": {"Vzz_1e21_V_per_m2": -14.3, "asymmetry": 0.59, "isotope": "59Co", "quadrupole_coupling_size_MHz": 145, "highest_NQR_line_MHz": 29.9}, "Co2": {"Vzz_1e21_V_per_m2": -3.57, "asymmetry": 0.2, "isotope": "59Co", "quadrupole_coupling_size_MHz": 36.3, "highest_NQR_line_MHz": 7.74}, "Co3": {"Vzz_1e21_V_per_m2": 2.48, "asymmetry": 0.93, "isotope": "59Co", "quadrupole_coupling_size_MHz": 25.1, "highest_NQR_line_MHz": 4.89}, "Cr1": {"Vzz_1e21_V_per_m2": -9.93, "asymmetry": 0.21, "isotope": "53Cr", "quadrupole_coupling_size_MHz": 36.0, "highest_NQR_line_MHz": 18.1}, "Cr2": {"Vzz_1e21_V_per_m2": 6.23, "asymmetry": 0.29, "isotope": "53Cr", "quadrupole_coupling_size_MHz": 22.6, "highest_NQR_line_MHz": 11.4}, "Cr3": {"Vzz_1e21_V_per_m2": -10.0, "asymmetry": 0.4, "isotope": "53Cr", "quadrupole_coupling_size_MHz": 36.3, "highest_NQR_line_MHz": 18.6}, "Sb1": {"Vzz_1e21_V_per_m2": -7.38, "asymmetry": 0.64, "Vzz_axis": "at 49° to its shortest bond (to O)", "isotope": "121Sb", "quadrupole_coupling_size_MHz": 96.8, "highest_NQR_line_MHz": 27.2}, "Sb2": {"Vzz_1e21_V_per_m2": -8.1, "asymmetry": 0.58, "Vzz_axis": "at 41° to its shortest bond (to O)", "isotope": "121Sb", "quadrupole_coupling_size_MHz": 106, "highest_NQR_line_MHz": 30.1}, "O1": {"Vzz_1e21_V_per_m2": 6.93, "asymmetry": 0.79, "isotope": "17O", "quadrupole_coupling_size_MHz": 4.29, "highest_NQR_line_MHz": 1.17}, "O2": {"Vzz_1e21_V_per_m2": -10.6, "asymmetry": 0.87, "isotope": "17O", "quadrupole_coupling_size_MHz": 6.59, "highest_NQR_line_MHz": 1.78}, "O3": {"Vzz_1e21_V_per_m2": -6.93, "asymmetry": 0.55, "isotope": "17O", "quadrupole_coupling_size_MHz": 4.29, "highest_NQR_line_MHz": 1.22}, "O4": {"Vzz_1e21_V_per_m2": 5.12, "asymmetry": 0.52, "isotope": "17O", "quadrupole_coupling_size_MHz": 3.17, "highest_NQR_line_MHz": 0.907}, "O5": {"Vzz_1e21_V_per_m2": -2.5, "asymmetry": 0.83, "isotope": "17O", "quadrupole_coupling_size_MHz": 1.55, "highest_NQR_line_MHz": 0.421}, "O6": {"Vzz_1e21_V_per_m2": -5.04, "asymmetry": 0.68, "isotope": "17O", "quadrupole_coupling_size_MHz": 3.12, "highest_NQR_line_MHz": 0.869}, "O7": {"Vzz_1e21_V_per_m2": 7.42, "asymmetry": 0.91, "isotope": "17O", "quadrupole_coupling_size_MHz": 4.6, "highest_NQR_line_MHz": 1.23}, "O8": {"Vzz_1e21_V_per_m2": 8.05, "asymmetry": 0.92, "isotope": "17O", "quadrupole_coupling_size_MHz": 4.98, "highest_NQR_line_MHz": 1.34}, "O9": {"Vzz_1e21_V_per_m2": -4.89, "asymmetry": 0.8, "isotope": "17O", "quadrupole_coupling_size_MHz": 3.03, "highest_NQR_line_MHz": 0.828}, "O10": {"Vzz_1e21_V_per_m2": 7.69, "asymmetry": 0.73, "isotope": "17O", "quadrupole_coupling_size_MHz": 4.76, "highest_NQR_line_MHz": 1.32}, "O11": {"Vzz_1e21_V_per_m2": -6.85, "asymmetry": 0.72, "isotope": "17O", "quadrupole_coupling_size_MHz": 4.24, "highest_NQR_line_MHz": 1.17}, "O12": {"Vzz_1e21_V_per_m2": -5.69, "asymmetry": 0.69, "isotope": "17O", "quadrupole_coupling_size_MHz": 3.52, "highest_NQR_line_MHz": 0.98}, "O13": {"Vzz_1e21_V_per_m2": -5.52, "asymmetry": 0.59, "isotope": "17O", "quadrupole_coupling_size_MHz": 3.42, "highest_NQR_line_MHz": 0.967}, "O14": {"Vzz_1e21_V_per_m2": -7.94, "asymmetry": 0.91, "isotope": "17O", "quadrupole_coupling_size_MHz": 4.91, "highest_NQR_line_MHz": 1.32}, "O15": {"Vzz_1e21_V_per_m2": 4.77, "asymmetry": 0.6, "isotope": "17O", "quadrupole_coupling_size_MHz": 2.95, "highest_NQR_line_MHz": 0.834}, "O16": {"Vzz_1e21_V_per_m2": -12.0, "asymmetry": 0.7, "isotope": "17O", "quadrupole_coupling_size_MHz": 7.41, "highest_NQR_line_MHz": 2.06}}}, "ground_state": {"method": "r²SCAN+U", "program": "dft", "energy_above_hull_meV_per_atom": 167, "magnetic_order": "ferromagnetic", "kind_of_order_is_decided_in_this_method": false}, "notes_on_the_results": {"notes": ["By Löwdin's projections, Sb1's p orbital along the axis of Vzz holds 0.60 electrons, and the two across it 0.56 each on average; Sb2's p orbital along the axis of Vzz holds 0.60 electrons, and the two across it 0.56 each on average. These counts move charge from anions to cations, so they compare only between sites with like neighbours, and to about 0.03 electron. In our tests an imbalance of under 0.2 electron followed the gradient poorly.", "Where the asymmetry is near 1, Vzz's sign and axis say little.", "The remaining notes are on the crystal's structure and ground state.", "The magnetic order is undecided, since the lowest states are too close to rank with confidence.", "The electrons with a U may settle in several states, and this is the lowest that a search found in this cell."]}, "run_times": {"this_property": ["r²SCAN+U single point with electric field gradients (24 atoms, 168 k-points, spin-polarised): 5.5 min on 16 vCPUs (AMD EPYC).", "r²SCAN+U single point (24 atoms, 168 k-points, spin-polarised): 5.5 min on 16 vCPUs (AMD EPYC).", "Together these used 2.9 vCPU-hours."]}}